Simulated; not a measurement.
{"formula": "Mo2CoB2", "space_group": "P4/mbm", "property": "Bader charges", "method": {"name": "r²SCAN, with Bader's analysis of the density", "program": "our DFT code", "known_error": "In our tests on over 100 crystals, our DFT code's and VASP's mean charges of an element differed by 0.01 e in the median, and by about 0.3 e at most, in perchlorates, where our DFT code's match a calculation with all the electrons."}, "notes": ["Sites are numbered by element in the order of the structure's list, and are given only where an element's atoms differ by 0.05 e or more.", "A range is over the atoms of one site, which the magnetic order or its distortion makes unlike.", "A Bader charge is not an oxidation state: in a salt it's usually smaller, and in an alloy it also counts how the atoms share the space.", "Our own script averages the atoms' charges, and gives any maximum of the density on a bond between two like atoms of a non-metal or metalloid to those atoms.", "Electrons between the atoms, as in an electride, count as an atom's unless the density has a maximum there.", "The remaining notes are on the crystal's structure and ground state.", "r²SCAN puts the magnetic metals Cr, Fe and Co too low in energy beside many of their compounds, so one that has been made can seem unstable, most of all where that element is among its competing phases.", "r²SCAN can give a metal moments that are too large, or that the real one lacks, and can choose the wrong order."], "caution": "The crystal's structure or ground state is in some doubt; see the notes after the results.", "structure": {"cell": {"a": 5.689, "c": 3.179}, "sites": [["Mo", "4g", 0.1779, 0.6779, 0], ["Co", "2b", 0, 0, 0.5], ["B", "4h", 0.3866, 0.8866, 0.5]], "relaxed_in": "r²SCAN", "starting_structure": "a calculated one from the Alexandria database"}, "values": {"mean_charges_e": {"Mo": 0.85, "Co": -0.03, "B": -0.83}, "charges_of_unlike_sites_e": {"Co": {"from": -0.08, "to": 0.02}, "B": {"from": -0.87, "to": -0.79}}, "mean_basin_volumes_Å3": {"Mo": 12.2, "Co": 10.3, "B": 8.4}}, "ground_state": {"method": "r²SCAN", "program": "our DFT code", "energy_above_hull_meV_per_atom": 75, "magnetic_order": "ferrimagnetic"}, "notes_on_the_results": {"notes": ["The remaining notes are on the crystal's structure and ground state.", "The crystal lies 75 meV per atom above another structure of this formula, one from the Materials Project in space group Immm.", "A distortion to a lower symmetry shifts atoms by up to 0.05 Å, which is averaged out in the structure that is given."]}, "run_times": {"this_property": ["Our DFT code, r²SCAN single point with Bader charges (20 atoms, 500 k-points, spin-polarised): 8.3 min on 4 vCPUs (Intel Xeon)."]}}